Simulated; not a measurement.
{"material": "amorphous Ba₀.₆Ti₀.₄O₁.₄ on GaN", "family": "amorphous insulators on GaN and silicon carbide", "design": {"channel": "GaN", "host": "Ba", "guest": "Ti", "share": 0.4, "nitrogen": 0}, "what": "one periodic stack of amorphous Ba₀.₆Ti₀.₄O₁.₄ and GaN(0001), with two interfaces", "formula": "Ba25Ga120Ti17H18N120O68", "method": "Quenched from the melt with the learned potential PET-MAD, and partly relaxed in r²SCAN with the channel's inner planes held. The barriers use this stack's line-up, HSE06 edges for the channel, and dielectric-dependent PBE0 edges for the vibrating glass. The channel is two mirrored halves, whose backs are capped with hydrogen and face each other across a gap.", "check_against_measurements": {"summary": "Barriers for holes were compared with 18 photoemission values from three groups, mostly of simple oxides on GaN. A change of insulator within one group's values was 0.63 eV off, against 1.03 eV for predicting no change, but among the metal oxides alone it was hardly better than predicting no change. Barriers for electrons failed the same check (1.6 eV off, no better than no change), and oxynitrides, the interface's own dipole and the other properties are unchecked.", "properties": {"barrier for holes": {"bar": "missed, with an error in a change of 0.63 eV, where 0.5 was allowed and predicting no change gives 1.03", "least_change_taken_as_resolved": "0.65 eV"}}, "failed": {"barrier for electrons": "an error in a change of 1.63 eV, against a bar of 0.50 and 1.60 for predicting no change"}}, "known_limit": "Against 12 measured cases on GaN and SiC, ten of this method's conduction edges were within about 0.8 eV, as often high as low. MgO's was about 3 eV too low, and that of an oxide of Al and Ti 1.5 eV too high. So a change in the barrier for electrons between insulators was no better than predicting none.", "caveats": ["By our own rule, a cell is partly crystallised if its cations' strongest Bragg peak is over half a perfect crystal's. Glassy ones have 0.15 to 0.4 of it, and some lie between.", "The hybrid's gaps of these glasses can miss those of real films by about 2 eV either way. Silica's is 9.9 eV against a measured 8.9 (Afanas'ev and Stesmans, 2000), and MgO's barriers on GaN are 2.3 eV for holes and 0.1 for electrons, against a measured 1.2 and 2.8 (Supardan and colleagues, 2019)."], "quench_ps": 13.8, "partly_crystallised": false, "strongest_bragg_peak_of_the_cations": 0.207, "barriers_ev": {"electrons": 1.341, "holes": 1.129}, "r2scan_gap_at_one_k_point_ev": 2.343, "largest_force_left_ev_angstrom": 0.418, "structure_from_learned_potential": {"lattice_angstrom": [[9.567, 5.524, 0.0], [-9.567, 5.524, 0.0], [0.0, 0.0, 49.88]], "sites_fractional": [["Ga", 0.9978, 0.498, 0.5609], ["Ga", 0.1828, 0.8342, 0.5572], ["Ga", 0.0014, 0.0018, 0.5656], ["Ga", 0.1688, 0.3383, 0.5626], ["Ga", 0.3328, 0.6815, 0.559], ["Ga", 0.3368, 0.1694, 0.5638], ["Ga", 0.5056, 0.515, 0.5669], ["Ga", 0.6665, 0.8443, 0.5647], ["Ga", 0.4816, 0.9811, 0.5604], ["Ga", 0.6645, 0.3391, 0.5637], ["Ga", 0.8445, 0.6711, 0.5624], ["Ga", 0.8384, 0.1675, 0.5635], ["N", 0.1591, 0.6588, 0.5468], ["N", 0.3364, 0.0094, 0.5468], ["N", 0.1687, 0.17, 0.5511], ["N", 0.3364, 0.5101, 0.5511], ["N", 0.5045, 0.8335, 0.5467], ["N", 0.5003, 0.3432, 0.5514], ["N", 0.6759, 0.6769, 0.552], ["N", 0.8367, 0.0028, 0.5503], ["N", 0.6597, 0.1615, 0.5537], ["N", 0.832, 0.498, 0.5491], ["N", 0.0117, 0.8382, 0.5501], ["N", 0.9996, 0.3335, 0.549], ["Ga", 0.1652, 0.6647, 0.5084], ["Ga", 0.3343, 0.0026, 0.5087], ["Ga", 0.1665, 0.1661, 0.5115], ["Ga", 0.3345, 0.5007, 0.5111], ["Ga", 0.5017, 0.8335, 0.5088], ["Ga", 0.4998, 0.3351, 0.5116], ["Ga", 0.6672, 0.6679, 0.5119], ["Ga", 0.8338, 0.9999, 0.5112], ["Ga", 0.6663, 0.1664, 0.5116], ["Ga", 0.8329, 0.4998, 0.5102], ["Ga", 0.0006, 0.8346, 0.5107], ["Ga", 0.0002, 0.3329, 0.5102], ["N", 0.0, 0.5, 0.4976], ["N", 0.1667, 0.8333, 0.4976], ["N", 0.0, 0.0, 0.4976], ["N", 0.1667, 0.3333, 0.4976], ["N", 0.3333, 0.6667, 0.4976], ["N", 0.3333, 0.1667, 0.4976], ["N", 0.5, 0.5, 0.4976], ["N", 0.6667, 0.8333, 0.4976], ["N", 0.5, 0.0, 0.4976], ["N", 0.6667, 0.3333, 0.4976], ["N", 0.8333, 0.6667, 0.4976], ["N", 0.8333, 0.1667, 0.4976], ["Ga", 0.0, 0.5, 0.4584], ["Ga", 0.1667, 0.8333, 0.4584], ["Ga", 0.0, 0.0, 0.4584], ["Ga", 0.1667, 0.3333, 0.4584], ["Ga", 0.3333, 0.6667, 0.4584], ["Ga", 0.3333, 0.1667, 0.4584], ["Ga", 0.5, 0.5, 0.4584], ["Ga", 0.6667, 0.8333, 0.4584], ["Ga", 0.5, 0.0, 0.4584], ["Ga", 0.6667, 0.3333, 0.4584], ["Ga", 0.8333, 0.6667, 0.4584], ["Ga", 0.8333, 0.1667, 0.4584], ["N", 0.1667, 0.6667, 0.4455], ["N", 0.3333, 1.0, 0.4455], ["N", 0.1667, 0.1667, 0.4455], ["N", 0.3333, 0.5, 0.4455], ["N", 0.5, 0.8333, 0.4455], ["N", 0.5, 0.3333, 0.4455], ["N", 0.6667, 0.6667, 0.4455], ["N", 0.8333, 1.0, 0.4455], ["N", 0.6667, 0.1667, 0.4455], ["N", 0.8333, 0.5, 0.4455], ["N", 0.0, 0.8333, 0.4455], ["N", 1.0, 0.3333, 0.4455], ["Ga", 0.1667, 0.6667, 0.4063], ["Ga", 0.3333, 1.0, 0.4063], ["Ga", 0.1667, 0.1667, 0.4063], ["Ga", 0.3333, 0.5, 0.4063], ["Ga", 0.5, 0.8333, 0.4063], ["Ga", 0.5, 0.3333, 0.4063], ["Ga", 0.6667, 0.6667, 0.4063], ["Ga", 0.8333, 1.0, 0.4063], ["Ga", 0.6667, 0.1667, 0.4063], ["Ga", 0.8333, 0.5, 0.4063], ["Ga", 0.0, 0.8333, 0.4063], ["Ga", 1.0, 0.3333, 0.4063], ["N", 0.0, 0.5, 0.3935], ["N", 0.1667, 0.8333, 0.3935], ["N", 0.0, 0.0, 0.3935], ["N", 0.1667, 0.3333, 0.3935], ["N", 0.3333, 0.6667, 0.3935], ["N", 0.3333, 0.1667, 0.3935], ["N", 0.5, 0.5, 0.3935], ["N", 0.6667, 0.8333, 0.3935], ["N", 0.5, 0.0, 0.3935], ["N", 0.6667, 0.3333, 0.3935], ["N", 0.8333, 0.6667, 0.3935], ["N", 0.8333, 0.1667, 0.3935], ["Ga", 0.0, 0.5, 0.3542], ["Ga", 0.1667, 0.8333, 0.3542], ["Ga", 0.0, 0.0, 0.3542], ["Ga", 0.1667, 0.3333, 0.3542], ["Ga", 0.3333, 0.6667, 0.3542], ["Ga", 0.3333, 0.1667, 0.3542], ["Ga", 0.5, 0.5, 0.3542], ["Ga", 0.6667, 0.8333, 0.3542], ["Ga", 0.5, 0.0, 0.3542], ["Ga", 0.6667, 0.3333, 0.3542], ["Ga", 0.8333, 0.6667, 0.3542], ["Ga", 0.8333, 0.1667, 0.3542], ["N", 0.1667, 0.6667, 0.3414], ["N", 0.3333, 1.0, 0.3414], ["N", 0.1667, 0.1667, 0.3414], ["N", 0.3333, 0.5, 0.3414], ["N", 0.5, 0.8333, 0.3414], ["N", 0.5, 0.3333, 0.3414], ["N", 0.6667, 0.6667, 0.3414], ["N", 0.8333, 1.0, 0.3414], ["N", 0.6667, 0.1667, 0.3414], ["N", 0.8333, 0.5, 0.3414], ["N", 0.0, 0.8333, 0.3414], ["N", 1.0, 0.3333, 0.3414], ["H", 0.3333, 1.0, 0.3209], ["H", 0.1667, 0.1667, 0.3209], ["H", 0.3333, 0.5, 0.3209], ["H", 0.5, 0.8333, 0.3209], ["H", 0.6667, 0.6667, 0.3209], ["H", 0.6667, 0.1667, 0.3209], ["H", 0.8333, 0.5, 0.3209], ["H", 0.0, 0.8333, 0.3209], ["H", 1.0, 0.3333, 0.3209], ["Ga", 0.999, 0.4985, 0.9999], ["Ga", 0.1666, 0.8335, 0.9998], ["Ga", 0.0, 0.0032, 0.0012], ["Ga", 0.1722, 0.3398, 0.0017], ["Ga", 0.3338, 0.67, 1.0], ["Ga", 0.3308, 0.1675, 0.9987], ["Ga", 0.5036, 0.5019, 0.9991], ["Ga", 0.6689, 0.8324, 0.0018], ["Ga", 0.5007, 0.9995, 0.9987], ["Ga", 0.6608, 0.3276, 0.9994], ["Ga", 0.8385, 0.6678, 0.0009], ["Ga", 0.8319, 0.1677, 0.0007], ["N", 0.1645, 0.6657, 0.0131], ["N", 0.3337, 0.0009, 0.012], ["N", 0.1684, 0.1697, 0.0132], ["N", 0.3392, 0.5056, 0.0126], ["N", 0.5023, 0.8352, 0.0127], ["N", 0.497, 0.3334, 0.0124], ["N", 0.6699, 0.6652, 0.0134], ["N", 0.8331, 0.0019, 0.0135], ["N", 0.6654, 0.164, 0.013], ["N", 0.8299, 0.4958, 0.0123], ["N", 0.0021, 0.837, 0.013], ["N", 0.0006, 0.3343, 0.0131], ["Ga", 0.1663, 0.6665, 0.052], ["Ga", 0.3337, 0.0004, 0.0514], ["Ga", 0.1677, 0.1671, 0.0522], ["Ga", 0.335, 0.5014, 0.052], ["Ga", 0.5002, 0.8341, 0.0519], ["Ga", 0.4995, 0.3334, 0.0516], ["Ga", 0.6669, 0.6659, 0.0523], ["Ga", 0.8334, 0.0005, 0.0524], ["Ga", 0.6662, 0.1659, 0.052], ["Ga", 0.8326, 0.4989, 0.0518], ["Ga", 0.0006, 0.8339, 0.0522], ["Ga", 0.9999, 0.3336, 0.0522], ["N", 0.0, 0.5, 0.0649], ["N", 0.1667, 0.8333, 0.0649], ["N", 0.0, 0.0, 0.0649], ["N", 0.1667, 0.3333, 0.0649], ["N", 0.3333, 0.6667, 0.0649], ["N", 0.3333, 0.1667, 0.0649], ["N", 0.5, 0.5, 0.0649], ["N", 0.6667, 0.8333, 0.0649], ["N", 0.5, 0.0, 0.0649], ["N", 0.6667, 0.3333, 0.0649], ["N", 0.8333, 0.6667, 0.0649], ["N", 0.8333, 0.1667, 0.0649], ["Ga", 0.0, 0.5, 0.1041], ["Ga", 0.1667, 0.8333, 0.1041], ["Ga", 0.0, 0.0, 0.1041], ["Ga", 0.1667, 0.3333, 0.1041], ["Ga", 0.3333, 0.6667, 0.1041], ["Ga", 0.3333, 0.1667, 0.1041], ["Ga", 0.5, 0.5, 0.1041], ["Ga", 0.6667, 0.8333, 0.1041], ["Ga", 0.5, 0.0, 0.1041], ["Ga", 0.6667, 0.3333, 0.1041], ["Ga", 0.8333, 0.6667, 0.1041], ["Ga", 0.8333, 0.1667, 0.1041], ["N", 0.1667, 0.6667, 0.117], ["N", 0.3333, 1.0, 0.117], ["N", 0.1667, 0.1667, 0.117], ["N", 0.3333, 0.5, 0.117], ["N", 0.5, 0.8333, 0.117], ["N", 0.5, 0.3333, 0.117], ["N", 0.6667, 0.6667, 0.117], ["N", 0.8333, 1.0, 0.117], ["N", 0.6667, 0.1667, 0.117], ["N", 0.8333, 0.5, 0.117], ["N", 0.0, 0.8333, 0.117], ["N", 1.0, 0.3333, 0.117], ["Ga", 0.1667, 0.6667, 0.1562], ["Ga", 0.3333, 1.0, 0.1562], ["Ga", 0.1667, 0.1667, 0.1562], ["Ga", 0.3333, 0.5, 0.1562], ["Ga", 0.5, 0.8333, 0.1562], ["Ga", 0.5, 0.3333, 0.1562], ["Ga", 0.6667, 0.6667, 0.1562], ["Ga", 0.8333, 1.0, 0.1562], ["Ga", 0.6667, 0.1667, 0.1562], ["Ga", 0.8333, 0.5, 0.1562], ["Ga", 0.0, 0.8333, 0.1562], ["Ga", 1.0, 0.3333, 0.1562], ["N", 0.0, 0.5, 0.169], ["N", 0.1667, 0.8333, 0.169], ["N", 0.0, 0.0, 0.169], ["N", 0.1667, 0.3333, 0.169], ["N", 0.3333, 0.6667, 0.169], ["N", 0.3333, 0.1667, 0.169], ["N", 0.5, 0.5, 0.169], ["N", 0.6667, 0.8333, 0.169], ["N", 0.5, 0.0, 0.169], ["N", 0.6667, 0.3333, 0.169], ["N", 0.8333, 0.6667, 0.169], ["N", 0.8333, 0.1667, 0.169], ["Ga", 0.0, 0.5, 0.2083], ["Ga", 0.1667, 0.8333, 0.2083], ["Ga", 0.0, 0.0, 0.2083], ["Ga", 0.1667, 0.3333, 0.2083], ["Ga", 0.3333, 0.6667, 0.2083], ["Ga", 0.3333, 0.1667, 0.2083], ["Ga", 0.5, 0.5, 0.2083], ["Ga", 0.6667, 0.8333, 0.2083], ["Ga", 0.5, 0.0, 0.2083], ["Ga", 0.6667, 0.3333, 0.2083], ["Ga", 0.8333, 0.6667, 0.2083], ["Ga", 0.8333, 0.1667, 0.2083], ["N", 0.1667, 0.6667, 0.2211], ["N", 0.3333, 1.0, 0.2211], ["N", 0.1667, 0.1667, 0.2211], ["N", 0.3333, 0.5, 0.2211], ["N", 0.5, 0.8333, 0.2211], ["N", 0.5, 0.3333, 0.2211], ["N", 0.6667, 0.6667, 0.2211], ["N", 0.8333, 1.0, 0.2211], ["N", 0.6667, 0.1667, 0.2211], ["N", 0.8333, 0.5, 0.2211], ["N", 0.0, 0.8333, 0.2211], ["N", 1.0, 0.3333, 0.2211], ["H", 0.3333, 1.0, 0.2416], ["H", 0.1667, 0.1667, 0.2416], ["H", 0.3333, 0.5, 0.2416], ["H", 0.5, 0.8333, 0.2416], ["H", 0.6667, 0.6667, 0.2416], ["H", 0.6667, 0.1667, 0.2416], ["H", 0.8333, 0.5, 0.2416], ["H", 0.0, 0.8333, 0.2416], ["H", 1.0, 0.3333, 0.2416], ["Ti", 0.0161, 0.1973, 0.9517], ["Ti", 0.1064, 0.9697, 0.8381], ["O", 0.1629, 0.3546, 0.5993], ["O", 0.9964, 0.7669, 0.7127], ["Ti", 0.3134, 0.5433, 0.8486], ["O", 0.3261, 0.8304, 0.5848], ["O", 0.1272, 0.9829, 0.8735], ["O", 0.6753, 0.2555, 0.7809], ["Ba", 0.7923, 0.3355, 0.9253], ["Ba", 0.7117, 0.5312, 0.7973], ["Ti", 0.2925, 0.2883, 0.8013], ["O", 0.3935, 0.4826, 0.8723], ["Ti", 0.4046, 0.9371, 0.7299], ["Ba", 0.4943, 0.9653, 0.8034], ["Ba", 0.7709, 0.4044, 0.6878], ["O", 0.4519, 0.539, 0.7624], ["O", 0.5766, 0.7526, 0.665], ["O", 0.1665, 0.6955, 0.9202], ["Ti", 0.012, 0.3539, 0.6177], ["O", 0.1772, 0.1589, 0.8267], ["O", 0.3539, 0.9701, 0.7625], ["O", 0.0221, 0.1883, 0.9164], ["O", 0.2281, 0.2298, 0.7683], ["O", 0.1529, 0.8172, 0.9628], ["Ba", 0.1481, 0.7011, 0.6869], ["O", 0.3345, 0.6923, 0.9638], ["O", 0.3239, 0.693, 0.7813], ["O", 0.5343, 0.2482, 0.9136], ["Ti", 0.7132, 0.149, 0.8558], ["O", 0.3389, 0.9845, 0.9222], ["O", 0.8566, 0.6795, 0.963], ["O", 0.9619, 0.1571, 0.6842], ["Ba", 0.6247, 0.1271, 0.6208], ["O", 0.232, 0.0776, 0.6606], ["O", 0.8979, 0.5964, 0.9152], ["O", 0.0279, 0.4439, 0.7025], ["O", 0.872, 0.1997, 0.6003], ["O", 0.0047, 0.0379, 0.9646], ["O", 0.6212, 0.2775, 0.9643], ["Ba", 0.1621, 0.4263, 0.7507], ["Ti", 0.0153, 0.6499, 0.9432], ["Ba", 0.7044, 0.9766, 0.6931], ["Ba", 0.1065, 0.9706, 0.9249], ["O", 0.7996, 0.164, 0.8226], ["O", 0.1391, 0.4833, 0.86], ["O", 0.7929, 0.3157, 0.872], ["Ti", 0.8428, 0.2968, 0.7937], ["O", 0.3231, 0.1633, 0.9612], ["O", 0.543, 0.2082, 0.665], ["Ti", 0.4418, 0.6358, 0.79], ["Ti", 0.8473, 0.5007, 0.6189], ["O", 0.6952, 0.5393, 0.7235], ["O", 0.7512, 0.0337, 0.8751], ["Ba", 0.0314, 0.212, 0.8652], ["O", 0.9312, 0.4844, 0.8007], ["O", 0.8849, 0.6597, 0.598], ["O", 0.2358, 0.3603, 0.7026], ["Ba", 0.4849, 0.2515, 0.7522], ["Ti", 0.4616, 0.1502, 0.9436], ["Ba", 0.3287, 0.8736, 0.8742], ["Ba", 0.0962, 0.0484, 0.7073], ["O", 0.7895, 0.8504, 0.724], ["O", 0.4576, 0.3031, 0.8031], ["O", 0.8686, 0.3584, 0.6399], ["O", 0.5049, 0.5443, 0.603], ["O", 0.982, 0.4982, 0.9625], ["Ti", 0.3327, 0.8236, 0.94], ["Ba", 0.3415, 0.3178, 0.6295], ["O", 0.3141, 0.0045, 0.7072], ["O", 0.7186, 0.5516, 0.8466], ["O", 0.4187, 0.7287, 0.8448], ["O", 0.6805, 0.7177, 0.9155], ["O", 0.9835, 0.9678, 0.6011], ["Ba", 0.1532, 0.9059, 0.6184], ["O", 0.3587, 0.9081, 0.6534], ["O", 0.5805, 0.065, 0.724], ["O", 0.6922, 0.8194, 0.9654], ["Ba", 0.7577, 0.7697, 0.6264], ["O", 0.1883, 0.871, 0.8266], ["Ti", 0.694, 0.6731, 0.9487], ["O", 0.4369, 0.8005, 0.9148], ["Ba", 0.1151, 0.7431, 0.7814], ["O", 0.6263, 0.8755, 0.5991], ["O", 0.5297, 0.5267, 0.9617], ["O", 0.6119, 0.7827, 0.7991], ["Ba", 0.6789, 0.7542, 0.8593], ["O", 0.5306, 0.0876, 0.8503], ["Ba", 0.8646, 0.9705, 0.7846], ["Ti", 0.0867, 0.3413, 0.6836], ["O", 0.9252, 0.8904, 0.8296], ["O", 0.3478, 0.1372, 0.5994], ["Ba", 0.4936, 0.6079, 0.7092], ["O", 0.6874, 0.3682, 0.6011], ["O", 0.3543, 0.7609, 0.7187], ["O", 0.4878, 0.9926, 0.9611], ["O", 0.14, 0.4121, 0.649], ["Ba", 0.5186, 0.327, 0.8647], ["Ba", 0.3427, 0.5282, 0.926], ["Ba", 0.4081, 0.7027, 0.627], ["O", 0.8872, 0.7465, 0.7668], ["Ba", 0.9489, 0.5759, 0.8618], ["O", 0.321, 0.4689, 0.8133], ["Ba", 0.6868, 0.962, 0.9265], ["Ti", 0.8374, 0.718, 0.7315], ["O", 0.1704, 0.3499, 0.9643], ["Ti", 0.3755, 0.0568, 0.6717], ["O", 0.848, 0.1778, 0.9629], ["O", 0.8401, 0.5839, 0.6492], ["O", 0.937, 0.2443, 0.7718], ["O", 0.0143, 0.5055, 0.5995]]}, "structure_after_r2scan": {"lattice_angstrom": [[9.567, 5.524, 0.0], [-9.567, 5.524, 0.0], [0.0, 0.0, 49.88]], "sites_fractional": [["Ga", 0.9976, 0.4978, 0.5613], ["Ga", 0.1821, 0.8332, 0.5577], ["Ga", 0.9987, 0.999, 0.5661], ["Ga", 0.1683, 0.3388, 0.5629], ["Ga", 0.3323, 0.6803, 0.559], ["Ga", 0.3341, 0.1686, 0.5634], ["Ga", 0.505, 0.5126, 0.5666], ["Ga", 0.6656, 0.8425, 0.5648], ["Ga", 0.4813, 0.9809, 0.5604], ["Ga", 0.6625, 0.3342, 0.5631], ["Ga", 0.843, 0.6685, 0.5632], ["Ga", 0.8393, 0.1676, 0.5632], ["N", 0.1591, 0.6585, 0.5469], ["N", 0.3353, 0.0083, 0.5469], ["N", 0.1656, 0.169, 0.5511], ["N", 0.3364, 0.5093, 0.551], ["N", 0.5036, 0.8327, 0.5468], ["N", 0.4995, 0.341, 0.5511], ["N", 0.6754, 0.6756, 0.5521], ["N", 0.8357, 0.0016, 0.5504], ["N", 0.6601, 0.1593, 0.553], ["N", 0.831, 0.4963, 0.5493], ["N", 0.0102, 0.8357, 0.5505], ["N", 0.9999, 0.3341, 0.549], ["Ga", 0.1652, 0.6647, 0.5085], ["Ga", 0.3342, 0.0024, 0.5088], ["Ga", 0.1659, 0.1662, 0.5117], ["Ga", 0.3344, 0.5007, 0.5112], ["Ga", 0.5018, 0.8335, 0.5089], ["Ga", 0.4996, 0.335, 0.5115], ["Ga", 0.6674, 0.668, 0.5121], ["Ga", 0.8337, 0.9997, 0.5113], ["Ga", 0.6662, 0.1658, 0.5116], ["Ga", 0.833, 0.4999, 0.5104], ["Ga", 0.0005, 0.8343, 0.511], ["Ga", 0.0003, 0.3332, 0.5103], ["N", 0.0, 0.5, 0.4976], ["N", 0.1667, 0.8333, 0.4976], ["N", 0.0, 0.0, 0.4976], ["N", 0.1667, 0.3333, 0.4976], ["N", 0.3333, 0.6667, 0.4976], ["N", 0.3333, 0.1667, 0.4976], ["N", 0.5, 0.5, 0.4976], ["N", 0.6667, 0.8333, 0.4976], ["N", 0.5, 0.0, 0.4976], ["N", 0.6667, 0.3333, 0.4976], ["N", 0.8333, 0.6667, 0.4976], ["N", 0.8333, 0.1667, 0.4976], ["Ga", 0.0, 0.5, 0.4584], ["Ga", 0.1667, 0.8333, 0.4584], ["Ga", 0.0, 0.0, 0.4584], ["Ga", 0.1667, 0.3333, 0.4584], ["Ga", 0.3333, 0.6667, 0.4584], ["Ga", 0.3333, 0.1667, 0.4584], ["Ga", 0.5, 0.5, 0.4584], ["Ga", 0.6667, 0.8333, 0.4584], ["Ga", 0.5, 0.0, 0.4584], ["Ga", 0.6667, 0.3333, 0.4584], ["Ga", 0.8333, 0.6667, 0.4584], ["Ga", 0.8333, 0.1667, 0.4584], ["N", 0.1667, 0.6667, 0.4455], ["N", 0.3333, 1.0, 0.4455], ["N", 0.1667, 0.1667, 0.4455], ["N", 0.3333, 0.5, 0.4455], ["N", 0.5, 0.8333, 0.4455], ["N", 0.5, 0.3333, 0.4455], ["N", 0.6667, 0.6667, 0.4455], ["N", 0.8333, 1.0, 0.4455], ["N", 0.6667, 0.1667, 0.4455], ["N", 0.8333, 0.5, 0.4455], ["N", 0.0, 0.8333, 0.4455], ["N", 1.0, 0.3333, 0.4455], ["Ga", 0.1667, 0.6667, 0.4063], ["Ga", 0.3333, 1.0, 0.4063], ["Ga", 0.1667, 0.1667, 0.4063], ["Ga", 0.3333, 0.5, 0.4063], ["Ga", 0.5, 0.8333, 0.4063], ["Ga", 0.5, 0.3333, 0.4063], ["Ga", 0.6667, 0.6667, 0.4063], ["Ga", 0.8333, 1.0, 0.4063], ["Ga", 0.6667, 0.1667, 0.4063], ["Ga", 0.8333, 0.5, 0.4063], ["Ga", 0.0, 0.8333, 0.4063], ["Ga", 1.0, 0.3333, 0.4063], ["N", 0.0, 0.5, 0.3935], ["N", 0.1667, 0.8333, 0.3935], ["N", 0.0, 0.0, 0.3935], ["N", 0.1667, 0.3333, 0.3935], ["N", 0.3333, 0.6667, 0.3935], ["N", 0.3333, 0.1667, 0.3935], ["N", 0.5, 0.5, 0.3935], ["N", 0.6667, 0.8333, 0.3935], ["N", 0.5, 0.0, 0.3935], ["N", 0.6667, 0.3333, 0.3935], ["N", 0.8333, 0.6667, 0.3935], ["N", 0.8333, 0.1667, 0.3935], ["Ga", 0.0, 0.5, 0.3542], ["Ga", 0.1667, 0.8333, 0.3542], ["Ga", 0.0, 0.0, 0.3542], ["Ga", 0.1667, 0.3333, 0.3542], ["Ga", 0.3333, 0.6667, 0.3542], ["Ga", 0.3333, 0.1667, 0.3542], ["Ga", 0.5, 0.5, 0.3542], ["Ga", 0.6667, 0.8333, 0.3542], ["Ga", 0.5, 0.0, 0.3542], ["Ga", 0.6667, 0.3333, 0.3542], ["Ga", 0.8333, 0.6667, 0.3542], ["Ga", 0.8333, 0.1667, 0.3542], ["N", 0.1667, 0.6667, 0.3414], ["N", 0.3333, 1.0, 0.3414], ["N", 0.1667, 0.1667, 0.3414], ["N", 0.3333, 0.5, 0.3414], ["N", 0.5, 0.8333, 0.3414], ["N", 0.5, 0.3333, 0.3414], ["N", 0.6667, 0.6667, 0.3414], ["N", 0.8333, 1.0, 0.3414], ["N", 0.6667, 0.1667, 0.3414], ["N", 0.8333, 0.5, 0.3414], ["N", 0.0, 0.8333, 0.3414], ["N", 1.0, 0.3333, 0.3414], ["H", 0.3333, 1.0, 0.3209], ["H", 0.1667, 0.1667, 0.3209], ["H", 0.3333, 0.5, 0.3209], ["H", 0.5, 0.8333, 0.3209], ["H", 0.6667, 0.6667, 0.3209], ["H", 0.6667, 0.1667, 0.3209], ["H", 0.8333, 0.5, 0.3209], ["H", 0.0, 0.8333, 0.3209], ["H", 1.0, 0.3333, 0.3209], ["Ga", 0.9981, 0.4977, 0.9999], ["Ga", 0.1656, 0.8329, 0.9999], ["Ga", 0.9997, 0.0015, 0.0011], ["Ga", 0.1703, 0.3381, 0.0011], ["Ga", 0.3318, 0.6694, 0.9998], ["Ga", 0.33, 0.1668, 0.9987], ["Ga", 0.5027, 0.5011, 0.9995], ["Ga", 0.6684, 0.8325, 0.001], ["Ga", 0.4994, 0.9993, 0.9985], ["Ga", 0.6595, 0.3264, 0.9995], ["Ga", 0.8376, 0.6678, 0.0011], ["Ga", 0.8306, 0.1661, 0.0004], ["N", 0.1631, 0.665, 0.0131], ["N", 0.3331, 0.0005, 0.0121], ["N", 0.1674, 0.1691, 0.0131], ["N", 0.3372, 0.5044, 0.0123], ["N", 0.5014, 0.8346, 0.0124], ["N", 0.4962, 0.3326, 0.0125], ["N", 0.6692, 0.6658, 0.0134], ["N", 0.8328, 0.0009, 0.0133], ["N", 0.6648, 0.1631, 0.013], ["N", 0.829, 0.4954, 0.0123], ["N", 0.0014, 0.8362, 0.0133], ["N", 0.9995, 0.3331, 0.0129], ["Ga", 0.1661, 0.6664, 0.052], ["Ga", 0.3336, 0.0003, 0.0514], ["Ga", 0.1675, 0.1671, 0.052], ["Ga", 0.3344, 0.501, 0.0518], ["Ga", 0.5002, 0.8341, 0.0516], ["Ga", 0.4993, 0.3332, 0.0516], ["Ga", 0.6668, 0.6663, 0.0522], ["Ga", 0.8332, 0.0003, 0.0522], ["Ga", 0.6661, 0.1657, 0.0519], ["Ga", 0.8324, 0.4989, 0.0517], ["Ga", 0.0006, 0.8339, 0.0522], ["Ga", 0.9998, 0.3334, 0.052], ["N", 0.0, 0.5, 0.0649], ["N", 0.1667, 0.8333, 0.0649], ["N", 0.0, 0.0, 0.0649], ["N", 0.1667, 0.3333, 0.0649], ["N", 0.3333, 0.6667, 0.0649], ["N", 0.3333, 0.1667, 0.0649], ["N", 0.5, 0.5, 0.0649], ["N", 0.6667, 0.8333, 0.0649], ["N", 0.5, 0.0, 0.0649], ["N", 0.6667, 0.3333, 0.0649], ["N", 0.8333, 0.6667, 0.0649], ["N", 0.8333, 0.1667, 0.0649], ["Ga", 0.0, 0.5, 0.1041], ["Ga", 0.1667, 0.8333, 0.1041], ["Ga", 0.0, 0.0, 0.1041], ["Ga", 0.1667, 0.3333, 0.1041], ["Ga", 0.3333, 0.6667, 0.1041], ["Ga", 0.3333, 0.1667, 0.1041], ["Ga", 0.5, 0.5, 0.1041], ["Ga", 0.6667, 0.8333, 0.1041], ["Ga", 0.5, 0.0, 0.1041], ["Ga", 0.6667, 0.3333, 0.1041], ["Ga", 0.8333, 0.6667, 0.1041], ["Ga", 0.8333, 0.1667, 0.1041], ["N", 0.1667, 0.6667, 0.117], ["N", 0.3333, 1.0, 0.117], ["N", 0.1667, 0.1667, 0.117], ["N", 0.3333, 0.5, 0.117], ["N", 0.5, 0.8333, 0.117], ["N", 0.5, 0.3333, 0.117], ["N", 0.6667, 0.6667, 0.117], ["N", 0.8333, 1.0, 0.117], ["N", 0.6667, 0.1667, 0.117], ["N", 0.8333, 0.5, 0.117], ["N", 0.0, 0.8333, 0.117], ["N", 1.0, 0.3333, 0.117], ["Ga", 0.1667, 0.6667, 0.1562], ["Ga", 0.3333, 1.0, 0.1562], ["Ga", 0.1667, 0.1667, 0.1562], ["Ga", 0.3333, 0.5, 0.1562], ["Ga", 0.5, 0.8333, 0.1562], ["Ga", 0.5, 0.3333, 0.1562], ["Ga", 0.6667, 0.6667, 0.1562], ["Ga", 0.8333, 1.0, 0.1562], ["Ga", 0.6667, 0.1667, 0.1562], ["Ga", 0.8333, 0.5, 0.1562], ["Ga", 0.0, 0.8333, 0.1562], ["Ga", 1.0, 0.3333, 0.1562], ["N", 0.0, 0.5, 0.169], ["N", 0.1667, 0.8333, 0.169], ["N", 0.0, 0.0, 0.169], ["N", 0.1667, 0.3333, 0.169], ["N", 0.3333, 0.6667, 0.169], ["N", 0.3333, 0.1667, 0.169], ["N", 0.5, 0.5, 0.169], ["N", 0.6667, 0.8333, 0.169], ["N", 0.5, 0.0, 0.169], ["N", 0.6667, 0.3333, 0.169], ["N", 0.8333, 0.6667, 0.169], ["N", 0.8333, 0.1667, 0.169], ["Ga", 0.0, 0.5, 0.2083], ["Ga", 0.1667, 0.8333, 0.2083], ["Ga", 0.0, 0.0, 0.2083], ["Ga", 0.1667, 0.3333, 0.2083], ["Ga", 0.3333, 0.6667, 0.2083], ["Ga", 0.3333, 0.1667, 0.2083], ["Ga", 0.5, 0.5, 0.2083], ["Ga", 0.6667, 0.8333, 0.2083], ["Ga", 0.5, 0.0, 0.2083], ["Ga", 0.6667, 0.3333, 0.2083], ["Ga", 0.8333, 0.6667, 0.2083], ["Ga", 0.8333, 0.1667, 0.2083], ["N", 0.1667, 0.6667, 0.2211], ["N", 0.3333, 1.0, 0.2211], ["N", 0.1667, 0.1667, 0.2211], ["N", 0.3333, 0.5, 0.2211], ["N", 0.5, 0.8333, 0.2211], ["N", 0.5, 0.3333, 0.2211], ["N", 0.6667, 0.6667, 0.2211], ["N", 0.8333, 1.0, 0.2211], ["N", 0.6667, 0.1667, 0.2211], ["N", 0.8333, 0.5, 0.2211], ["N", 0.0, 0.8333, 0.2211], ["N", 1.0, 0.3333, 0.2211], ["H", 0.3333, 1.0, 0.2416], ["H", 0.1667, 0.1667, 0.2416], ["H", 0.3333, 0.5, 0.2416], ["H", 0.5, 0.8333, 0.2416], ["H", 0.6667, 0.6667, 0.2416], ["H", 0.6667, 0.1667, 0.2416], ["H", 0.8333, 0.5, 0.2416], ["H", 0.0, 0.8333, 0.2416], ["H", 1.0, 0.3333, 0.2416], ["Ti", 0.0106, 0.1861, 0.9515], ["Ti", 0.0916, 0.947, 0.8379], ["O", 0.1667, 0.3623, 0.5995], ["O", 0.9676, 0.7311, 0.7046], ["Ti", 0.3021, 0.5383, 0.8497], ["O", 0.3265, 0.8313, 0.5851], ["O", 0.0603, 0.8903, 0.8723], ["O", 0.6346, 0.2391, 0.7769], ["Ba", 0.7849, 0.3254, 0.926], ["Ba", 0.69, 0.5121, 0.7954], ["Ti", 0.2597, 0.2674, 0.8062], ["O", 0.3289, 0.4323, 0.874], ["Ti", 0.3631, 0.8754, 0.7351], ["Ba", 0.4687, 0.9774, 0.8029], ["Ba", 0.7555, 0.3933, 0.6881], ["O", 0.413, 0.5117, 0.7619], ["O", 0.5576, 0.7479, 0.6662], ["O", 0.1553, 0.7008, 0.9198], ["Ti", 0.0125, 0.3564, 0.6179], ["O", 0.1577, 0.1451, 0.8342], ["O", 0.3043, 0.9448, 0.7624], ["O", 0.0116, 0.1704, 0.9161], ["O", 0.184, 0.2027, 0.7743], ["O", 0.1484, 0.8156, 0.963], ["Ba", 0.1324, 0.6624, 0.6853], ["O", 0.3237, 0.6863, 0.9637], ["O", 0.3331, 0.7073, 0.7841], ["O", 0.5285, 0.2519, 0.9141], ["Ti", 0.7055, 0.1365, 0.8546], ["O", 0.3373, 0.9838, 0.9214], ["O", 0.8549, 0.6804, 0.9635], ["O", 0.9569, 0.128, 0.6797], ["Ba", 0.6381, 0.1115, 0.622], ["O", 0.2631, 0.084, 0.6619], ["O", 0.8808, 0.5804, 0.9173], ["O", 0.9952, 0.3991, 0.702], ["O", 0.8767, 0.2007, 0.6], ["O", 0.0034, 0.0294, 0.9644], ["O", 0.6176, 0.2736, 0.9645], ["Ba", 0.1264, 0.4049, 0.751], ["Ti", 0.0074, 0.6459, 0.9439], ["Ba", 0.6949, 0.9758, 0.6947], ["Ba", 0.1022, 0.9635, 0.9233], ["O", 0.7575, 0.1456, 0.8186], ["O", 0.1413, 0.5272, 0.8589], ["O", 0.8082, 0.3013, 0.8718], ["Ti", 0.8032, 0.2661, 0.7879], ["O", 0.3196, 0.1609, 0.9614], ["O", 0.5659, 0.1405, 0.6715], ["Ti", 0.425, 0.6162, 0.7904], ["Ti", 0.8273, 0.4854, 0.6188], ["O", 0.6672, 0.5298, 0.7197], ["O", 0.7533, 0.0203, 0.8711], ["Ba", 0.0305, 0.244, 0.8676], ["O", 0.9096, 0.4519, 0.7938], ["O", 0.8754, 0.6508, 0.599], ["O", 0.2156, 0.332, 0.7037], ["Ba", 0.4206, 0.2209, 0.7536], ["Ti", 0.4569, 0.148, 0.9436], ["Ba", 0.3132, 0.8445, 0.8739], ["Ba", 0.086, 0.0195, 0.7044], ["O", 0.8038, 0.8533, 0.7231], ["O", 0.4237, 0.2791, 0.8048], ["O", 0.8696, 0.3609, 0.6401], ["O", 0.5033, 0.539, 0.6027], ["O", 0.9801, 0.4945, 0.9626], ["Ti", 0.326, 0.8219, 0.9402], ["Ba", 0.3386, 0.3176, 0.6297], ["O", 0.3082, 0.9571, 0.707], ["O", 0.6944, 0.5274, 0.8461], ["O", 0.435, 0.7161, 0.8481], ["O", 0.6681, 0.7057, 0.9153], ["O", 0.9758, 0.9601, 0.6013], ["Ba", 0.1562, 0.9106, 0.6188], ["O", 0.3285, 0.8696, 0.6525], ["O", 0.5456, 0.9587, 0.7348], ["O", 0.6876, 0.8183, 0.9645], ["Ba", 0.7468, 0.7579, 0.6278], ["O", 0.2112, 0.8918, 0.8261], ["Ti", 0.6908, 0.6704, 0.9487], ["O", 0.4279, 0.7924, 0.9155], ["Ba", 0.0899, 0.7233, 0.7859], ["O", 0.6245, 0.8705, 0.5993], ["O", 0.5286, 0.5243, 0.9623], ["O", 0.6074, 0.7258, 0.7994], ["Ba", 0.6917, 0.7573, 0.8535], ["O", 0.5221, 0.0791, 0.8539], ["Ba", 0.839, 0.9364, 0.7779], ["Ti", 0.0717, 0.3134, 0.6831], ["O", 0.9315, 0.8503, 0.8198], ["O", 0.3365, 0.1379, 0.5991], ["Ba", 0.468, 0.595, 0.7106], ["O", 0.6792, 0.3467, 0.6004], ["O", 0.2801, 0.6908, 0.7245], ["O", 0.4806, 0.9889, 0.9611], ["O", 0.1365, 0.407, 0.65], ["Ba", 0.4929, 0.3089, 0.8648], ["Ba", 0.3477, 0.5257, 0.927], ["Ba", 0.3968, 0.6929, 0.6267], ["O", 0.8745, 0.7146, 0.7619], ["Ba", 0.9257, 0.5782, 0.8661], ["O", 0.2966, 0.4557, 0.8145], ["Ba", 0.6824, 0.9522, 0.9232], ["Ti", 0.8237, 0.6992, 0.727], ["O", 0.1644, 0.3416, 0.9637], ["Ti", 0.3775, 0.0212, 0.6731], ["O", 0.8434, 0.1687, 0.9626], ["O", 0.7727, 0.5404, 0.6474], ["O", 0.8874, 0.203, 0.7657], ["O", 0.0116, 0.5041, 0.5994]]}, "definitions": "The barrier for holes is the channel's valence edge less the insulator's, and that for electrons is the insulator's conduction edge less the channel's. By our own rule, the glass's valence edge passes over one filled level for every 20 anions, which in oxides usually puts it 0.2 to 0.7 eV under the highest, and with nitrogen can put it further. Its conduction edge passes over up to as many empty levels that are spread over fewer than ten atoms.", "run_times": ["r²SCAN and HSE06 on the channel's crystal (4 atoms): 11 s on 16 vCPUs (Intel Xeon).", "melt, quench and vibrations of the glass with PET-MAD, 6 runs (96 atoms): 1,860 to 1,978 s each on 4 vCPUs (AMD EPYC).", "r²SCAN relaxation of the glass in the DFT code, 6 runs (96 atoms): 281 to 970 s each on 16 vCPUs (AMD EPYC, Intel Xeon).", "levels of the glass in the DFT code, once with HSE06 and twice with dielectric-dependent PBE0, 6 runs (96 atoms): 340 to 769 s each on 16 vCPUs (AMD EPYC, Intel Xeon).", "melt and quench of the insulator on the channel with PET-MAD, 10 runs (278 atoms): 616 to 1,080 s each on 16 vCPUs (AMD EPYC, Intel Xeon).", "r²SCAN relaxation of the stack in the DFT code, 10 runs (368 atoms): 624 to 1,357 s each on 16 vCPUs (Intel Xeon)."]}